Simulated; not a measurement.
{"formula": "Sr6Ag2Ga", "space_group": "Fmmm", "property": "Bader charges", "method": {"name": "r²SCAN, with Bader's analysis of the density", "program": "our DFT code", "known_error": "In our tests on over 100 crystals, our DFT code's and VASP's mean charges of an element differed by 0.01 e in the median, and by about 0.3 e at most, in perchlorates, where our DFT code's match a calculation with all the electrons."}, "notes": ["Sites are numbered by element in the order of the structure's list, and are given only where an element's atoms differ by 0.05 e or more.", "A Bader charge is not an oxidation state: in a salt it's usually smaller, and in an alloy it also counts how the atoms share the space.", "Our own script averages the atoms' charges, and gives any maximum of the density on a bond between two like atoms of a non-metal or metalloid to those atoms.", "Electrons between the atoms, as in an electride, count as an atom's unless the density has a maximum there."], "values": {"mean_charges_e": {"Sr": 1.0, "Ag": -1.93, "Ga": -2.12}, "charges_of_unlike_sites_e": {"Sr1": 1.04, "Sr2": 0.97}, "mean_basin_volumes_Å3": {"Sr": 30.5, "Ag": 52.2, "Ga": 51.8}}, "structure": {"cell": {"a": 5.586, "b": 14.483, "c": 16.776}, "sites": [["Sr", "8h", 0, 0.3705, 0], ["Sr", "16m", 0, 0.1298, 0.1656], ["Ag", "8i", 0, 0, 0.3353], ["Ga", "4a", 0, 0, 0]], "relaxed_in": "r²SCAN", "starting_structure": "a calculated one from the Alexandria database"}, "ground_state": {"method": "r²SCAN", "program": "our DFT code", "energy_above_hull_meV_per_atom": 27, "magnetic_order": "none"}, "run_times": {"this_property": ["Our DFT code, r²SCAN single point with Bader charges (9 atoms, 324 k-points): 43 s on 4 vCPUs (AMD EPYC)."]}}